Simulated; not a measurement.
{"formula": "GeSi", "space_group": "P6_3mc", "property": "Seebeck coefficient against doping and temperature", "of": {"carriers": "holes"}, "method": {"name": "Boltzmann equation at a constant relaxation time, on r²SCAN's bands with spin–orbit coupling", "program": "The DFT code and BoltzTraP2 26.3.1", "known_error": "In our tests on 18 doped crystals with gaps under 1 eV in r²SCAN, it missed 76 measured coefficients by 24 μV/K in the median, and nine in ten by under 100."}, "notes": ["Each mass is that of one parabolic band with as many holes and the same conductivity or Seebeck coefficient. Those are of the holes alone, and count the undoped crystal's own among them.", "The values without an axis are for grains of all orientations side by side.", "While one sign of carrier conducts, the coefficient depends on how the relaxation time changes with energy, and not on its length. The second set of values has scattering in proportion to the density of states, which in doped crystals missed measurements by more, nearly always falling short, and sometimes had the wrong sign.", "Doping only moves the Fermi level in the static crystal's bands, which is crude at 10²¹ per cm³. Phonon drag and polarons are left out, and whether the crystal can be so doped or so heated isn't calculated."], "caution": "Some of these results are doubtful; see the notes after them.", "values": {"net_doping_per_cm3": [1e+18, 1e+19, 1e+20, 1e+21], "seebeck_coefficient_microvolt_per_K": {"300 K": [342, 178, 78, null], "600 K": [426, 293, 137, null], "900 K": [-91, 276, 184, null]}, "seebeck_coefficient_with_scattering_by_density_of_states_microvolt_per_K": {"300 K": [255, 93, 43, null], "600 K": [373, 196, 80, null], "900 K": [284, 254, 114, null]}, "seebeck_coefficient_by_axis_microvolt_per_K": {"a": {"300 K": [335, 172, 78, null], "600 K": [420, 290, 136, null], "900 K": [-112, 268, 181, null]}, "c": {"300 K": [372, 198, 76, null], "600 K": [445, 302, 139, null], "900 K": [-20, 300, 192, null]}}, "conductivity_over_relaxation_time_1e18_per_ohm_m_s": {"300 K": [0.084, 0.74, 6.6, null], "600 K": [0.075, 0.69, 6.5, null], "900 K": [0.39, 0.75, 6.4, null]}, "conductivity_over_relaxation_time_by_axis_1e18_per_ohm_m_s": {"a": {"300 K": [0.1, 0.86, 7.4, null], "600 K": [0.086, 0.78, 7.3, null], "900 K": [0.46, 0.84, 7.0, null]}, "c": {"300 K": [0.052, 0.52, 5.1, null], "600 K": [0.054, 0.51, 5.0, null], "900 K": [0.27, 0.56, 5.0, null]}}, "undoped_seebeck_coefficient_microvolt_per_K": {"300 K": -246, "600 K": -222, "900 K": -186}, "undoped_seebeck_coefficient_with_scattering_by_density_of_states_microvolt_per_K": {"300 K": 886, "600 K": 419, "900 K": 267}, "undoped_seebeck_coefficient_by_axis_microvolt_per_K": {"a": {"300 K": -242, "600 K": -238, "900 K": -206}, "c": {"300 K": -263, "600 K": -166, "900 K": -115}}, "undoped_conductivity_over_relaxation_time_1e18_per_ohm_m_s": {"300 K": 2.5e-05, "600 K": 0.029, "900 K": 0.4}, "undoped_conductivity_over_relaxation_time_by_axis_1e18_per_ohm_m_s": {"a": {"300 K": 3e-05, "600 K": 0.034, "900 K": 0.47}, "c": {"300 K": 1.6e-05, "600 K": 0.019, "900 K": 0.27}}, "undoped_carriers_of_each_sign_per_cm3": {"300 K": 130000000000000.0, "600 K": 1.7e+17, "900 K": 2.5e+18}, "fermi_level_below_the_valence_band_top_eV": {"300 K": [-0.03, 0.04, 0.18, null], "600 K": [-0.14, -0.01, 0.16, null], "900 K": [-0.19, -0.09, 0.13, null]}, "conductivity_mass_in_electron_masses": {"300 K": [0.33, 0.38, 0.42, null], "600 K": [0.4, 0.41, 0.43, null], "900 K": [0.43, 0.43, 0.44, null]}, "seebeck_mass_in_electron_masses": {"300 K": [0.31, 0.37, 0.58, null], "600 K": [0.46, 0.48, 0.58, null], "900 K": [0.54, 0.55, 0.6, null]}, "highest_power_factor_over_relaxation_time_1e10_W_per_m_K2_s": {"300 K": 4.0, "600 K": 13, "900 K": 28}, "doping_at_that_power_factor_per_cm3": {"300 K": 9e+19, "600 K": 8e+20, "900 K": 8e+20}, "seebeck_coefficient_at_that_power_factor_microvolt_per_K": {"300 K": 84, "600 K": 55, "900 K": 79}, "with_a_coefficient_of_at_least_100_microvolt_per_K": {"highest_power_factor_over_relaxation_time_1e10_W_per_m_K2_s": {"300 K": 3.9, "600 K": 12, "900 K": 26}, "doping_at_that_power_factor_per_cm3": {"300 K": 6e+19, "600 K": 1e+20, "900 K": 4e+20}, "seebeck_coefficient_at_that_power_factor_microvolt_per_K": {"300 K": 100, "600 K": 115, "900 K": 102}}, "gap_of_these_bands_eV": 0.6}, "structure": {"cell": {"a": 3.905, "c": 6.454}, "sites": [["Ge", "2b", "1/3", "2/3", 0], ["Si", "2b", "1/3", "2/3", 0.374]], "relaxed_in": "r²SCAN", "starting_structure": "a calculated one from the Materials Project"}, "ground_state": {"method": "r²SCAN", "program": "dft", "energy_above_hull_meV_per_atom": 28, "magnetic_order": "none"}, "notes_on_the_results": {"notes": ["The undoped crystal's own electrons and holes change the coefficient by 10 μV/K or more up to 10¹⁸ per cm³ at 600 K and up to 10¹⁹ at 900 K, and the second set's often at heavier doping and lower temperature too. Those values, of which some even have their sign reversed, hang on the gap, and on giving electrons and holes the same relaxation time. r²SCAN usually makes a gap too narrow. HSE06 gives these bands a gap of 0.91 eV.", "The bands have a gap of 0.60 eV, against a gap of 0.66 eV without spin–orbit coupling.", "Within 0.3 eV of their top, the valence bands have maxima at Γ (one valley) and at Γ (one valley, 0.10 eV lower).", "The sums count the calculated bands' states within 1.2 eV of the band edges, with BoltzTraP2's limit on the Fermi function's argument (fd._FD_XMAX) set to 60. For the second set, our script finds the mean squared velocity at each energy in bins of 0.005 meV, on up to eight randomly shifted k-meshes.", "BoltzTraP2 interpolated the bands from 413 k-points that symmetry leaves distinct, and misses further points near the edges by about 1 meV. As a check, the sums were repeated with those further points in the interpolation, with other random shifts. That changes the given tables of Seebeck coefficients and conductivities by 2% or less, with a coefficient's size taken as at least 86 μV/K and at most 500.", "The undoped values hang on the gap, and the coefficient above all on the assumption that electrons and holes have the same relaxation time. At 300, 600 and 900 K the two sets disagree even in its sign, so the bands alone don't settle it. At 300 K they hold only for a perfect crystal, since a real one's defects can outnumber so few carriers.", "A null Seebeck coefficient at one doping is where the Fermi level would lie over 0.5 eV beyond the gap, which wasn't calculated.", "The highest power factor is sought among the dopings of 10¹⁷ to 10²¹ per cm³ that give the coefficient the carriers' own sign, and leave the Fermi level within 0.5 eV of the gap. At 600 and 900 K it is still rising at one of those limits. At 300, 600 and 900 K its coefficient is under 100 μV/K in size, so the carriers' own conduction of heat would leave a poor thermoelectric.", "The remaining notes are on the crystal's structure and ground state.", "Another structure of this formula, one from the Materials Project in space group P2_1, lies 19 meV per atom below the crystal.", "At its size, the gap in r²SCAN is typically 20 to 40% too narrow, by our tests, and can be under half the real one."]}, "run_times": {"this_property": ["r²SCAN+SOC single point with band energies (4 atoms, 320 k-points, bands at 56 k-points): 15 s on 4 vCPUs (Intel Xeon).", "r²SCAN+SOC single point with band energies, 2 runs (4 atoms, 320 k-points): 10 s (bands at 245 k-points) and 12 s (bands at 148 k-points) on 16 vCPUs (AMD EPYC).", "BoltzTraP2, band interpolation and Boltzmann transport, 2 runs (4 atoms, 12 bands): 25 s (413 irreducible k-points) and 32 s (449 irreducible k-points) on 4 vCPUs (AMD EPYC).", "BoltzTraP2, band interpolation and search for valleys (4 atoms, 12 bands, 413 irreducible k-points): 5 s on 4 vCPUs (Intel Xeon).", "Together these used 11 vCPU-minutes."]}}